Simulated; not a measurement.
{"series": "Loss of X from TiX3 as a radical, in the gas", "what_changes": "the ligand X", "about": "These values are gathered from the members' own records, and the series may have further members that aren't given here. A pair of members is compared in the methods that have both. The methods disagree on it if two put it in opposite orders, each by more than any stated margin, and it's otherwise too close to tell if one is within that margin. Signs are counted likewise. A percentage is null where the mean size is within the margin. Agreement between methods doesn't show that they're right.", "quantities": [{"quantity": "the reaction's enthalpy at 298 K, in kJ/mol", "methods_and_checks": ["Single points, in Gaussian bases, on PBE0-D3(BJ) structures, with shared vibrational and spin–orbit terms. CCSD(T) is in a triple-zeta basis, with MP2's correction to quadruple zeta. A member may never have been made. The check that follows covers only the members that are marked as within it. On 30 measured transition metals' bond enthalpies (nearly all to F, Cl or methyl, and none of them to Zr or Hf), ωB97M-V is off by a mean of 18 kJ/mol (4.8%), and passes the marks that were set beforehand."], "members": [{"member": "TiH3 (X = H)", "ωB97M-V": 248.4, "PBE0-D3(BJ)": 237.2, "r²SCAN-D4": 248.2, "ωB97M(2)": 249.9, "CCSD(T)": 261.8}, {"member": "TiMe3 (X = Me)", "note": "It's within the check.", "ωB97M-V": 266.3, "PBE0-D3(BJ)": 260.8, "r²SCAN-D4": 257.3, "ωB97M(2)": 271.3, "CCSD(T)": 277.3}, {"member": "TiEt3 (X = Et)", "note": "It's within the check.", "ωB97M-V": 241.9, "PBE0-D3(BJ)": 233.9, "r²SCAN-D4": 225.2, "ωB97M(2)": 248.1, "CCSD(T)": 254.3}, {"member": "TiF3 (X = F)", "note": "It's within the check.", "ωB97M-V": 609.6, "PBE0-D3(BJ)": 601.4, "r²SCAN-D4": 624.4, "ωB97M(2)": 616.6, "CCSD(T)": 624.0}, {"member": "TiCl3 (X = Cl)", "note": "It's within the check.", "ωB97M-V": 426.6, "PBE0-D3(BJ)": 433.9, "r²SCAN-D4": 455.6, "ωB97M(2)": 433.6, "CCSD(T)": 437.7}, {"member": "TiBr3 (X = Br)", "note": "It's within the check. ωB97M-V's reaction energy is 29 kJ/mol below CCSD(T)'s 388 (both electronic), so the main value is unsure.", "ωB97M-V": 342.2, "PBE0-D3(BJ)": 362.9, "r²SCAN-D4": 386.3, "ωB97M(2)": 366.2, "CCSD(T)": 370.9}, {"member": "TiI3 (X = I)", "note": "It's within the check. ωB97M-V's reaction energy is 39 kJ/mol below CCSD(T)'s 319 (both electronic), so the main value is unsure.", "ωB97M-V": 249.5, "PBE0-D3(BJ)": 279.2, "r²SCAN-D4": 298.9, "ωB97M(2)": 285.0, "CCSD(T)": 288.6}, {"member": "Ti(NMe2)3 (X = NMe2, dimethylamido)", "ωB97M-V": 346.0, "PBE0-D3(BJ)": 333.1, "r²SCAN-D4": 330.2, "ωB97M(2)": 357.2, "CCSD(T)": 368.3}, {"member": "Ti(OH)3 (X = OH, hydroxo)", "ωB97M-V": 490.8, "PBE0-D3(BJ)": 482.0, "r²SCAN-D4": 496.4, "ωB97M(2)": 494.8, "CCSD(T)": 503.2}], "agreement": {"margin": 4.0, "all methods": {"on_each_member's_sign": {"agree": 9, "disagree": 0}, "on_each_pair's_order": {"agree": 32, "disagree": 1, "too_close_to_tell": 3}}, "PBE0-D3(BJ) against ωB97M-V": {"on_each_member's_sign": {"agree": 9, "disagree": 0}, "on_each_pair's_order": {"agree": 32, "disagree": 1, "too_close_to_tell": 3}, "mean_difference": 0.344, "mean_absolute_difference_as_percent_of_the_mean_size": 3.5, "mean_absolute_difference_in_changes_between_members_as_percent_of_their_mean_size": 11.4}, "r²SCAN-D4 against ωB97M-V": {"on_each_member's_sign": {"agree": 9, "disagree": 0}, "on_each_pair's_order": {"agree": 33, "disagree": 1, "too_close_to_tell": 2}, "mean_difference": 11.2, "mean_absolute_difference_as_percent_of_the_mean_size": 5.7, "mean_absolute_difference_in_changes_between_members_as_percent_of_their_mean_size": 20.3}, "ωB97M(2) against ωB97M-V": {"on_each_member's_sign": {"agree": 9, "disagree": 0}, "on_each_pair's_order": {"agree": 32, "disagree": 1, "too_close_to_tell": 3}, "mean_difference": 11.3, "mean_absolute_difference_as_percent_of_the_mean_size": 3.1, "mean_absolute_difference_in_changes_between_members_as_percent_of_their_mean_size": 7.9}, "CCSD(T) against ωB97M-V": {"on_each_member's_sign": {"agree": 9, "disagree": 0}, "on_each_pair's_order": {"agree": 33, "disagree": 1, "too_close_to_tell": 2}, "mean_difference": 18.3, "mean_absolute_difference_as_percent_of_the_mean_size": 5.1, "mean_absolute_difference_in_changes_between_members_as_percent_of_their_mean_size": 7.1}}}, {"quantity": "the length of the bond that breaks, in Å", "methods_and_checks": ["Relaxed in PBE0-D3(BJ), in the DFT code. On 33 measured gas-phase bond lengths, PBE0-D3(BJ) is off by a mean of 0.009 Å (0.5%), and passes the marks that were set beforehand."], "members": [{"member": "TiH3 (X = H)", "PBE0-D3(BJ)": 1.731}, {"member": "TiMe3 (X = Me)", "PBE0-D3(BJ)": 2.082}, {"member": "TiEt3 (X = Et)", "PBE0-D3(BJ)": 2.09}, {"member": "TiF3 (X = F)", "PBE0-D3(BJ)": 1.77}, {"member": "TiCl3 (X = Cl)", "PBE0-D3(BJ)": 2.19}, {"member": "TiBr3 (X = Br)", "PBE0-D3(BJ)": 2.337}, {"member": "TiI3 (X = I)", "PBE0-D3(BJ)": 2.552}, {"member": "Ti(NMe2)3 (X = NMe2, dimethylamido)", "PBE0-D3(BJ)": 1.913}, {"member": "Ti(OH)3 (X = OH, hydroxo)", "PBE0-D3(BJ)": 1.805}]}]}